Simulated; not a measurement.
{"property": "adsorption energy", "adsorbate": "O", "adsorbate_name": "oxygen atom", "adsorbate_formula": "O", "surface": "bare monoclinic HfO₂(-111)", "series": ["Adsorption of single atoms on bare monoclinic HfO₂(-111), changing the element", "Adsorption of OHx on bare monoclinic HfO₂(-111), changing the number of H", "Adsorption of O on bare oxides, changing the oxide", "Adsorption of O on bare HfO₂, changing its form and face", "Adsorption of O on monoclinic HfO₂(-111), changing how the surface is ended"], "definition": "The energy of the slab with one adsorbate, less those of the relaxed clean slab and the free adsorbate, so that a negative one means binding. It has no zero-point, thermal or spin–orbit term.", "method": "Plane-wave PAW DFT, with a dipole correction and Gaussian smearing of 0.01 eV, extrapolated to none. r²SCAN+rVV10 relaxed the slabs at a cutoff of 570 eV with the Γ point. rev-vdW-DF2, RPBE-D3, HSE06-D3 and ωB97M-V are self-consistent single points on those structures, at 510 eV (570 for ωB97M-V). D3 is the dftd3 library's, with zero damping for RPBE and Becke–Johnson damping for HSE06. The free adsorbate is in a box, at Γ. The DFT code's cutoffs are the middle of a smooth edge, and its single points have its search for lower electronic states. The slab's runs have no spin, and that with the adsorbate was tested for a magnetic state.", "slab": "The slab was cut from the bulk crystal, with 3 trilayers, of which the lowest is held. Its back is bare and relaxed. Its cell has 72 O and 36 Hf, and one adsorbate on one side, which is 0.76 per nm².", "search": "The learned potential PET-MAD with D3 and another learned potential proposed poses from 128 starts and 32 further moves. DFT took a few steps in 20 trials, starting with 0 or 2 unpaired electrons, and went on to relax 3. The search didn't look for reactions with the surface or for sites beneath it, which may lie lower. Starts were put in contact, so a barrier may lie between the gas and a structure here.", "known_errors": "Against 25 measured energies of small molecules on bare MgO, TiO₂ and ZnO, r²SCAN+rVV10 passed our check. It missed them by 0.12 eV on average (20% of their mean), always binding too strongly, and changes between like cases by 0.08 eV (23%). The other methods' errors in the energies were 9% in rev-vdW-DF2, 17% in RPBE-D3, 24% in HSE06-D3 and 19% in ωB97M-V. None of those adsorbates was a radical or a reactive fragment, so this case counts as unchecked. In 76 adsorptions of molecules on silicon and, less often, its oxide and nitride, mostly weak ones, the mean differences from our values corrected to CCSD(T) were 8% (0.05 eV) for r²SCAN+rVV10, 10% for rev-vdW-DF2, 12% for ωB97M-V, 15% for RPBE-D3 and 17% for HSE06-D3. In 70 random cases, two searches that were at least as thorough as this one differed by over 0.05 eV in five (by up to 1.2 eV, or about 50%), and in a sixth only one of them found a minimum with the molecule whole. So a lower structure is missed in a few per cent or more. In 25 cases, 1.3 to 2 times the area moved the energy by 0.02 eV on average (1%), and 0.19 at most. In 27 cases on nine crystalline faces, a slab half as thick again moved it by 0.01 eV on average (1%) and 0.08 at most, but on rutile TiO₂(110) the thickness moved it by up to 0.3 eV (12%).", "adsorption_energy_eV": {"r²SCAN+rVV10": -2.71, "rev-vdW-DF2": -2.94, "RPBE-D3": -2.47, "HSE06-D3": -2.49, "ωB97M-V": -2.55}, "the_same_from_half_of_O2_eV": {"r²SCAN+rVV10": 0.13, "rev-vdW-DF2": 0.14, "RPBE-D3": 0.43, "HSE06-D3": 0.23, "ωB97M-V": 0.12}, "in_r²SCAN+rVV10": {"geometry": {"about": "A bond here is a distance within 0.4 Å of the sum of two covalent radii, or 0.3 Å with H.", "binding": "It is bonded to 2 Hf and 1 O of the surface.", "bonds_to_the_surface": {"adsorbate O to surface Hf (which had bonds to 6 O)": {"ang": [2.18, 2.3], "bond_index_ICOBI": [0.46, 0.33]}, "adsorbate O to surface O (which had bonds to 3 Hf)": {"ang": [1.49], "bond_index_ICOBI": [0.94]}}, "height_of_its_lowest_O_over_the_outermost_O_ang": 0.24, "largest_move_in_the_slab_but_for_H_ang": {"O": 0.26}, "shortest_distance_to_its_periodic_images_ang": 11.87}, "parts_of_the_energy_eV": {"straining_the_slab": 0.61, "joining_the_two_in_those_shapes": -3.32}, "rVV10's_term_within_the_whole_eV": -0.11, "bader_charges_e": {"net_on_the_adsorbate's_atoms": -0.64, "at_its_closest_bonds_before_and_after": {"surface Hf (which had bonds to 6 O)": [2.69, 2.71], "surface O (which had bonds to 3 Hf)": [-1.39, -0.8]}}, "shift_of_the_vacuum_level_on_adsorption_eV": 0.06, "moments_muB": {"free_adsorbate": 2.0, "clean_slab": 0.0, "slab_with_the_adsorbate": 0.0, "of_which_on_the_adsorbate_by_hirshfeld": 0.0}, "vibrations": {"about": "Harmonic and unscaled. The slab is fixed but for atoms bonded to the adsorbate (unless 6.5 or more times as heavy as their partner), so some modes are partly the slab's. The zero-point change is with all of it fixed. The adsorbed list has only modes with over 12% of their kinetic energy on the adsorbate. Modes against the surface are rough, and those under 100 cm⁻¹ aren't listed.", "adsorbed_per_cm": [910], "change_of_zero_point_energy_on_adsorption_eV": 0.08}, "other_relaxed_structures": [{"binding": "It is bonded to 2 Hf and 1 O of the surface.", "closest_bonds": ["adsorbate O to surface Hf (which had bonds to 6 O), 2.15 Å", "adsorbate O to surface Hf (which had bonds to 7 O), 2.28 Å"], "energy_from_the_same_zero_eV": -2.5}, {"binding": "It is bonded to 1 Hf and 1 O of the surface.", "closest_bonds": ["adsorbate O to surface Hf (which had bonds to 6 O), 2.06 Å", "adsorbate O to surface O (which had bonds to 3 Hf), 1.46 Å"], "energy_from_the_same_zero_eV": -2.49}], "structure": {"about": "In Å, from the slab's nearest atom, with z along the outward normal.", "cell_ang": [[11.87, 0.0, 0.0], [-4.945, 11.033, 0.0], [0.0, 0.0, 26.0]], "adsorbate": ["O -0.72 0.92 0.91"], "nearest_atoms_of_the_slab": ["O 0.00 0.00 0.00", "Hf -2.11 0.52 -0.72", "Hf 0.97 2.03 -0.19", "O -0.86 2.05 -1.50", "O -0.16 3.90 0.21", "O -3.24 2.28 -0.55", "O 2.51 1.12 0.68", "O -1.64 -1.51 -1.22", "Hf 0.42 -2.12 -0.52", "O -4.01 -0.03 -0.28", "Hf -2.01 3.94 -0.78", "O 1.91 1.20 -1.81"]}}, "orbital_levels_from_the_vacuum_eV": {"about": "A thin slab's edges differ from a thick crystal's, and may be those of either face. An empty level within 1.2 eV of the vacuum is left out.", "r²SCAN+rVV10": {"clean_slab_over_the_whole_zone": {"highest_filled": -6.84, "lowest_empty": -2.36}, "free_adsorbate": {"highest_filled": -7.89, "lowest_empty": -5.43}, "clean_slab_on_the_mesh": {"highest_filled": -6.86, "lowest_empty": -2.3}, "with_the_adsorbate_on_the_mesh": {"highest_filled": -6.92, "lowest_empty": -2.78, "shares_of_those_on_the_adsorbate": [0.0, 0.38]}}, "HSE06": {"clean_slab_over_the_whole_zone": {"highest_filled": -7.52, "lowest_empty": -1.91}, "free_adsorbate": {"highest_filled": -9.06, "lowest_empty": -4.72}, "with_the_adsorbate_on_the_mesh": {"highest_filled": -7.61, "lowest_empty": -2.08, "shares_of_those_on_the_adsorbate": [0.0, 0.3]}}}, "runs_below": "They are those on the slab with its adsorbate, and any that ran out of memory. The references' had like inputs, and are left out with their warnings. The first steps were stopped after six on purpose, which the DFT code can call a failure.", "run_times": ["relaxations with a learned potential, and not DFT, 2 runs (109 atoms): 1 to 5 s each on one shared H100.", "anneals by molecular dynamics, and relaxations with a learned potential, and not DFT (109 atoms): 28 s on one shared H100.", "search for poses with the learned potential PET-MAD-S 1.6.0 and D3 (109 atoms): 545 s on 16 vCPUs (AMD EPYC).", "r²SCAN+rVV10 first steps from several poses in the DFT code, 5 runs (109 atoms): 329 to 469 s each on 8 vCPUs (AMD EPYC).", "r²SCAN+rVV10 forces at displaced structures, for vibrations, in the DFT code (109 atoms): 290 s on 8 vCPUs (AMD EPYC).", "r²SCAN+rVV10 single point, 3 runs (109 atoms): 159 to 222 s each on 8 vCPUs (AMD EPYC).", "rev-vdW-DF2 and RPBE single points (109 atoms): 34 s on 8 vCPUs (AMD EPYC).", "HSE06 single point (109 atoms): 16 s on one H200.", "ωB97M-V single point (109 atoms): 33 s on one H100."]}